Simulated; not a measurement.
{"formula": "K8Pd3H8", "space_group": "C2/m", "property": "orbital make-up of the electronic states", "method": {"name": "r²SCAN, with Löwdin's projections of the states", "program": "our DFT code", "known_error": "In our tests on 61 crystals, our DFT code and VASP agreed within 0.05 eV on a centre and 1 point on a share nine times in ten, but another choice of orbitals often changes a share by 10 to 60% of itself, and typically moves a centre by 0.1 eV, or by 0.3 for an early metal's d and 0.7 for a metal's p."}, "notes": ["Our DFT code projects the states on free atoms' orbitals, made orthogonal by Löwdin's method, and our own script averages over energy, so counts and shares are approximate.", "A shell's centre is the mean energy of the middle 80% of its filled states, over all its element's atoms, and its marks are the means around their 10% and 90% points. Its count includes its share of the bonds, so a formally empty shell has one too.", "Energies are from the valence-band top, and states are counted down to −12 eV, or −17 for K 3p. A shell may have gaps between its marks, so its centre is a mean and needn't be a level. Weight in a distant band can pull a mark far out, and the centre too.", "The shares of the highest filled and the lowest empty state are means over any states that are degenerate with them. Those within 0.3 eV can differ, since a flatter band nearby can outweigh that state."], "caution": "Some of these results are doubtful; see the notes after them.", "values": {"filled_shells": {"K 3p": {"electrons_per_atom": 6.0, "centre_eV": -14.76, "lower_mark_eV": -15.0, "upper_mark_eV": -14.5}, "Pd 4d": {"electrons_per_atom": 9.6, "centre_eV": -1.71, "lower_mark_eV": -3.7, "upper_mark_eV": -0.6}, "H 1s": {"electrons_per_atom": 1.4, "centre_eV": -3.24, "lower_mark_eV": -4.9, "upper_mark_eV": -0.3}}, "shares_within_0.3_eV_of_the_valence_band_top_percent": {"Pd 4d": 47, "H 1s": 32, "the rest": 20}, "shares_within_0.3_eV_of_the_conduction_band_bottom_percent": {"H 1s": 6, "Pd 4d": 3, "the rest": 92}, "shares_of_the_highest_filled_state_percent": {"Pd 4d": 45, "H 1s": 36, "the rest": 18}, "shares_of_the_lowest_empty_state_percent": {"H 1s": 1, "the rest": 98}}, "structure": {"cell": {"a": 20.379, "b": 5.431, "c": 7.99, "beta": 109.59}, "sites": [["K", "4i", 0.1109, 0, 0.4321], ["K", "4i", 0.1677, 0, 0.9479], ["K", "4i", 0.2895, 0, 0.7056], ["K", "4i", 0.4734, 0, 0.2254], ["Pd", "2a", 0, 0, 0], ["Pd", "4i", 0.3208, 0, 0.3116], ["H", "4i", 0.0202, 0, 0.8133], ["H", "4i", 0.2345, 0, 0.3215], ["H", "4i", 0.3221, 0, 0.0942], ["H", "4i", 0.3878, 0, 0.5138]], "relaxed_in": "r²SCAN", "starting_structure": "a calculated one from the Alexandria database"}, "ground_state": {"method": "r²SCAN", "program": "our DFT code", "energy_above_hull_meV_per_atom": 36, "magnetic_order": "none"}, "notes_on_the_results": {"notes": ["The highest energy at which K 3p holds most of the states is −14.45 eV, and the next band begins 8.85 eV above that.", "The rest of the states lies in shells that aren't named, such as most elements' outer s, or in no orbital, as between the atoms. At the conduction-band bottom it is so large that the named shells are a poor description. Most metals' empty p shells aren't projected on, so their neighbours' counts and shares take in part of that weight.", "The remaining notes are on the crystal's structure and ground state.", "At its size, the gap in r²SCAN is typically 20 to 40% too narrow, by our tests, and can be under half the real one."]}, "run_times": {"this_property": ["Our DFT code, r²SCAN single point with density of states (19 atoms, 100 k-points, 968-point k-mesh for the density of states): 90 s on 16 vCPUs (Intel Xeon)."]}}